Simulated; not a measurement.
{"formula": "MgCd4Se5", "space_group": "R3m", "property": "surface energy and band edges", "of": {"face": "(0 1 -1 20)", "terminations": ["MgCd4Se5, with MgCd4Se5 at 2.14 Å beneath it as cut", "MgCd4Se5, with MgCd4Se5 at 2.14 Å beneath it as cut"]}, "method": {"name": "r²SCAN+rVV10 on a slab, with HSE06 for the band edges that are marked so", "program": "dft", "known_error": "In our tests on ten faces, ionisation energies were on average 0.4 eV off in HSE06 and 0.8 in r²SCAN, and up to 1.1 and 1.7 too low (MgO), and seven faces' affinities 0.3 and 0.4 eV off on average, and up to 0.9 and 1.2; the surface energy is untested."}, "notes": ["The cut breaks 6.1 Cd–Se (2.64 to 2.65 Å) and 1.5 Mg–Se (2.56 to 2.59 Å) bonds per nm², for the two new faces together.", "The slab's two sides end in the same planes, but their atoms may lie differently, so its energy and stress are their means, and any pair of numbers has one for each.", "The slab is bare and stoichiometric. A learned potential (PET-OMat) chose its cut and starting positions, from which r²SCAN+rVV10 relaxed it, with its middle held. A reconstruction may have been missed.", "The remaining notes are on the crystal's structure and ground state.", "The gap in r²SCAN+rVV10 is typically 20 to 30% too narrow, by our tests."], "values": {"mean_surface_energy_J_per_m2": 0.5, "ionisation_energy_eV": [6.0, 5.99], "electron_affinity_eV": [4.72, 4.71], "ionisation_energy_hse06_eV": [6.28, 6.27], "electron_affinity_hse06_eV": [4.51, 4.5], "mean_tensile_surface_stress_averaged_over_directions_N_per_m": 0.2, "outer_atoms_move_out_from_slab_middle_A": [{"Se": {"least": 0.08, "greatest": 0.23}, "Cd": -0.51, "Mg": -0.47}, {"Se": {"least": 0.1, "greatest": 0.23}, "Cd": -0.49, "Mg": -0.51}]}, "structure": {"cell": {"a": 4.292, "c": 52.504}, "sites": [["Mg", "3a", 0, 0, 0], ["Cd", "3a", 0, 0, 0.1998], ["Cd", "3a", 0, 0, 0.3982], ["Cd", "3a", 0, 0, 0.6005], ["Cd", "3a", 0, 0, 0.7991], ["Se", "3a", 0, 0, 0.1495], ["Se", "3a", 0, 0, 0.3478], ["Se", "3a", 0, 0, 0.5503], ["Se", "3a", 0, 0, 0.7488], ["Se", "3a", 0, 0, 0.9512]], "relaxed_in": "r²SCAN+rVV10", "starting_structure": "a calculated one from the Alexandria database", "slab": {"atoms": 80, "thickness_A": 17.2, "surface_cell": {"a": 4.29, "b": 30.34, "gamma": 90.0}}}, "ground_state": {"method": "r²SCAN+rVV10", "program": "dft", "energy_above_hull_meV_per_atom": 7, "magnetic_order": "none"}, "run_times": {"this_property": ["The learned potential PET-OMat, first guess at the structure, which DFT may not use (10 atoms): 8 s on 4 vCPUs (AMD EPYC).", "The learned potential PET-OMat, screening and relaxations of candidate slabs, 4 runs (at most 128 atoms): from 62 s (1 face) to 5.9 min (14 faces) on 16 vCPUs (AMD EPYC), summing to 11 min.", "r²SCAN+rVV10 relaxation in a fixed cell, 4 runs (cell with vacuum): from 43 s (50 atoms, 3 k-points, 5 steps) to 2.2 min (80 atoms, 4 k-points, 4 steps) on 16 vCPUs (AMD EPYC), summing to 5.8 min.", "r²SCAN+rVV10 single point, 19 runs: from 20 s (50 atoms, 2 k-points, cell with vacuum) to 11 min (100 atoms, 28 k-points, cell with vacuum) on 16 vCPUs (AMD EPYC), summing to 46 min.", "r²SCAN+rVV10 single point, 4 runs (10 atoms): from 26 s (72 k-points) to 42 s (70 k-points) on 4 vCPUs (AMD EPYC), summing to 2.1 min.", "r²SCAN+rVV10 single point with band energies, 2 runs (80 atoms, cell with vacuum): 4.9 min (5 k-points, bands at 15 k-points) and 5.5 min (6 k-points, bands at 17 k-points) on 16 vCPUs (AMD EPYC).", "r²SCAN+rVV10 single point with band energies, 2 runs (10 atoms, bands at 1 k-point): 12 s (25 k-points) and 15 s (64 k-points) on 4 vCPUs (AMD EPYC).", "HSE06 single point (10 atoms, 64 k-points): 36 s on 16 vCPUs (AMD EPYC).", "HSE06 single point, 2 runs (50 atoms, cell with vacuum): 40 min (2 k-points) and 71 min (3 k-points) on 16 vCPUs (AMD EPYC).", "Together these used 49 vCPU-hours.", "These runs were for 6 cuts of its faces together."]}}